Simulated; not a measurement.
{"formula": "Cs2LiIr(CN)6", "space_group": "Fm-3m", "property": "spin–orbit splittings at the band edges", "method": {"name": "r²SCAN with spin–orbit coupling", "program": "dft", "known_error": "In our tests on 11 semiconductors with no atom heavier than tellurium, r²SCAN's split-off energies were typically 5% under the measured ones (in Carrier and Wei, arXiv:cond-mat/0403409), while its gaps are usually too narrow, and its spin splittings have had only one test against measurement (Sakano et al., arXiv:1205.3005)."}, "notes": ["The bands, and so the gap, were made self-consistent with spin–orbit coupling, with no atom moved.", "The crystal has an inversion, which with time reversal keeps every level twofold, so no band's spins are split.", "Coordinates of k are in the reciprocal axes of the conventional cell.", "The remaining notes are on the crystal's structure and ground state.", "The gap in r²SCAN is typically 20 to 30% too narrow, by our tests.", "With spin–orbit coupling a gap in r²SCAN is usually too narrow, so it needn't be nearer the real one than the gap without."], "values": {"r²SCAN_gap_without_the_coupling_eV": 5.92, "r²SCAN_gap_with_the_coupling_eV": 5.71, "valence_top_at": "X", "conduction_bottom_at": "near k = (0.33, 0, 0)", "valence_spin_splitting_meV": 0, "valence_spin_splitting_coefficient_α_eV_Å": 0, "conduction_spin_splitting_meV": 0, "conduction_spin_splitting_coefficient_α_eV_Å": 0}, "structure": {"cell": {"a": 10.719}, "sites": [["Cs", "8c", 0.25, 0.25, 0.25], ["Li", "4a", 0, 0, 0], ["Ir", "4b", 0.5, 0.5, 0.5], ["C", "24e", 0.3127, 0, 0], ["N", "24e", 0.2043, 0, 0]], "relaxed_in": "r²SCAN", "starting_structure": "a measured one from the Crystallography Open Database"}, "ground_state": {"method": "r²SCAN", "program": "dft", "energy_above_hull_meV_per_atom": 14, "magnetic_order": "none"}, "notes_on_the_results": {"notes": ["Without the coupling, neither edge is a threefold level that lies clear of the other bands, so no split-off energy is given."]}, "run_times": {"this_property": ["r²SCAN+SOC single point with band energies (16 atoms, 3×3×3 k-mesh, with a search for the band edges over many further k-points): 8 s on 16 vCPUs (AMD EPYC)."]}}